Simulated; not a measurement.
{"property": "adsorption energy", "adsorbate": "ClF3", "adsorbate_name": "chlorine trifluoride", "adsorbate_formula": "ClF3", "surface": "bare NiAl(110)", "series": ["Adsorption of fluorinating gases on bare NiAl(110), changing the gas", "Adsorption of the compounds MF3 on bare NiAl(110), changing the central atom M", "Adsorption of ClF3 on bare silicides and aluminides, changing the compound"], "definition": "The energy of the slab with one adsorbate, less those of the relaxed clean slab and the free adsorbate, so that a negative one means binding. It has no zero-point, thermal or spin–orbit term.", "method": "Plane-wave PAW DFT in our DFT code, with a dipole correction and Gaussian smearing of 0.2 eV, extrapolated to none. r²SCAN+rVV10 relaxed the slabs at a cutoff of 570 eV with a shifted 2×2 mesh, and their energies are single points with a Γ-centred 3×3 mesh. rev-vdW-DF2 and vdW-DF2 each relaxed the lowest structure and its references again, with no search of its own (so a looser form may be lower in it) and with the slab scaled to its own lattice, at 510 eV (570 for vdW-DF2). VASP 6.6.1 repeated the main single points at 600 eV, from two starts of the spins and with a free moment. Its slabs had real-space projectors, and each of their starts began with a rough run in RPBE. The free adsorbate is in a box, at Γ with 0.01 eV of smearing. Our DFT code's cutoffs are the middle of a smooth edge, and its single points have its search for lower electronic states. The slab's runs have no spin.", "slab": "The slab was cut from the bulk crystal, with 4 atomic layers. The lowest 2 are held at the bulk's places. Its cell has 32 Ni and 32 Al, and one adsorbate on one side, which is 1.08 per nm².", "search": "The learned potential PET-MAD with D3 and another learned potential proposed poses from 208 starts and 48 further moves. DFT took a few steps in 7 trials, and went on to relax 4. The search was for the whole molecule, and didn't look for its reactions, whose products may lie much lower. Starts were put in contact, so a barrier may lie between the gas and a structure here.", "known_errors": "Against 21 measured energies of atoms, CH₃, CO and NO on late transition metals, most at a higher coverage than ours, r²SCAN+rVV10 failed our check. It missed them by 0.55 eV on average (23% of their mean), always binding too strongly, and changes between like cases by 0.14 eV (38%). The other methods' errors in the energies were 20% in rev-vdW-DF2, 8% in vdW-DF2 and 8% in RPBE. For CO and NO alone r²SCAN+rVV10's error was 51%, and it put CO on another site on 4 of 5 metals where it is measured on top. None of those adsorbates had Cl or F. Against the RPA on its own structures, on Cu, Ru, Mo and TiN, r²SCAN+rVV10 bound molecules more strongly by 0.42 eV on average (44%, in 38 cases), and atoms and radicals by 0.45 eV (12%, in 17). rev-vdW-DF2 did so by 21% and 13%. In 70 random cases, two searches that were at least as thorough as this one differed by over 0.05 eV in five (by up to 1.2 eV, or about 50%), and in a sixth only one of them found a minimum with the molecule whole. So a lower structure is missed in a few per cent or more. In 25 cases, 1.3 to 2 times the area moved the energy by 0.02 eV on average (1%), and 0.19 at most. On ten metallic faces two more held layers moved CO's and O's energies by 0.06 eV on average (2%), and by 0.13 at most.", "outcome": "No start stayed whole when DFT relaxed it, even one that began with no bond to the surface, so there is no value for the whole adsorbate. The rest is for the lowest product of those starts or of the same at other sites, which needn't be the lowest that there is.", "energy_of_that_product_eV": {"r²SCAN+rVV10": -11.43, "rev-vdW-DF2": -10.86, "vdW-DF2": -12.05, "r²SCAN+rVV10 in VASP": -11.46}, "agreement": "The 3 functionals agree on the sign. They span 1.19 eV, or 10% of r²SCAN+rVV10's value.", "in_r²SCAN+rVV10": {"geometry": {"about": "A bond here is a distance within 0.4 Å of the sum of two covalent radii, or 0.3 Å with H.", "binding": "It is split into Cl (bonded to the surface's Al and Ni) and 3 × F (bonded to the surface's Al). Within the adsorbate 3 Cl–F bonds opened. Within the slab 4 Al–Ni and 3 Al–Al bonds opened.", "bonds_to_the_surface": {"adsorbate F (which had bonds to 1 Cl) to surface Al": {"ang": [1.65, 1.68, 1.84, 1.85], "bond_index_ICOBI": [0.64, 0.56, 0.34, 0.34]}, "adsorbate Cl (which had bonds to 3 F) to surface Ni": {"ang": [2.29, 2.38], "bond_index_ICOBI": [0.19, 0.17]}, "adsorbate Cl (which had bonds to 3 F) to surface Al": {"ang": [2.34], "bond_index_ICOBI": [0.49]}}, "height_of_its_lowest_Cl_over_the_outermost_Al_and_Ni_ang": 1.53, "largest_move_in_the_slab_but_for_H_ang": {"Al": 1.84}, "shortest_distance_to_its_periodic_images_ang": 4.96}, "rVV10's_term_within_the_whole_eV": -0.21, "bader_charges_e": {"net_on_the_adsorbate's_atoms": -3.4, "at_its_closest_bonds_before_and_after": {"adsorbate F (which had bonds to 1 Cl)": [-0.37, -0.88], "surface Al": [1.51, 2.23], "adsorbate Cl (which had bonds to 3 F)": [1.31, -0.68], "surface Ni": [-1.81, -1.24]}}, "dipole_of_the_free_adsorbate_debye": 0.57, "work_function_clean_and_covered_eV": [4.87, 5.88], "d_band_centre_of_the_clean_site_from_the_fermi_level_eV": {"Ni": -1.65}, "other_relaxed_structures": [{"binding": "It is split into Cl (bonded to the surface's Al and Ni) and 3 × F (bonded to the surface's Al). Within the adsorbate 3 Cl–F bonds opened. Within the slab 4 Al–Ni and 3 Al–Al bonds opened.", "energy_from_the_same_zero_eV": -11.38}], "structure": {"about": "In Å, from the slab's nearest atom, with z along the outward normal.", "cell_ang": [[11.43, 0.0, 0.0], [-5.715, 8.082, 0.0], [0.0, 0.0, 27.0]], "adsorbate": ["Cl 0.56 -2.28 0.00", "F -1.72 -0.64 0.28", "F 0.56 0.48 1.47", "F 0.49 -5.21 0.33"], "nearest_atoms_of_the_slab": ["Al 0.00 0.00 0.00", "Al 0.47 -5.10 -1.35", "Al -2.37 -0.90 -1.42", "Ni 1.91 -2.97 -1.72", "Ni -0.92 -3.00 -1.72", "Ni -0.89 1.20 -1.83", "Ni 1.96 -7.00 -1.80", "Ni -1.06 -7.02 -1.76", "Al 3.29 -0.91 -1.59", "Al 3.37 -4.95 -1.56", "Al -2.44 -4.96 -1.54", "Ni 1.83 1.09 -1.72", "Al 0.47 -2.91 -3.64", "Ni -3.83 -2.91 -1.73", "Ni 1.88 -0.91 -3.65", "Ni -0.96 -0.90 -3.60"]}}, "as_the_other_functionals_relaxed_it": {"rev-vdW-DF2": {"lattice_longer_by_percent": 0.8, "bond_from_its_F_to_Al_ang": 1.66}, "vdW-DF2": {"lattice_longer_by_percent": 2.8, "bond_from_its_F_to_Al_ang": 1.68}}, "orbital_levels_from_the_vacuum_eV": {"about": "An empty level within 1.2 eV of the vacuum is left out.", "r²SCAN+rVV10": {"free_adsorbate": {"highest_filled": -8.42, "lowest_empty": -4.98}}}, "runs_below": "They are those on the slab with its adsorbate, and any that ran out of memory. The references' had like inputs, and are left out with their warnings. The first steps were stopped after six on purpose, which our DFT code can call a failure.", "run_times": ["relaxations with a learned potential, and not DFT (68 atoms): 28 s on one shared H100.", "search for poses with the learned potential PET-MAD-S 1.6.0 and D3 (68 atoms): 641 s on 16 vCPUs (AMD EPYC).", "r²SCAN+rVV10 first steps from several poses in our DFT code, 2 runs (68 atoms): 204 to 252 s each on 8 vCPUs (AMD EPYC).", "r²SCAN+rVV10 relaxation in our DFT code, 2 runs (68 atoms): 161 to 1,313 s each on 8 vCPUs (Intel Xeon).", "r²SCAN+rVV10 single point in our DFT code, 2 runs (68 atoms): 210 to 835 s each on 8 vCPUs (AMD EPYC, Intel Xeon).", "rev-vdW-DF2 relaxation in our DFT code (68 atoms): 199 s on 8 vCPUs (Intel Xeon).", "rev-vdW-DF2 single point in our DFT code (68 atoms): 62 s on 8 vCPUs (AMD EPYC).", "vdW-DF2 relaxation in our DFT code (68 atoms): 312 s on 8 vCPUs (Intel Xeon).", "vdW-DF2 single point in our DFT code (68 atoms): 56 s on 8 vCPUs (AMD EPYC)."]}